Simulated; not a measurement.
{"formula": "Ag3SbS4", "space_group": "I-42m", "property": "large polarons", "method": {"name": "r²SCAN, by Fröhlich's model and Feynman's solution of it, from the band masses, the Born charges and the vibrations at Γ", "program": "dft", "known_error": "In our tests on six simple semiconductors and halides, the electrons' coupling lay within 20% of the value that follows from measurements in five (listed by Devreese, arXiv:cond-mat/0004497) and was half of it in CuCl (whose measured phonon we took from memory), and holes, edges of d or f bands and compounds of Pb, Bi or Po weren't tested."}, "notes": ["Spin–orbit coupling is left out. Where an edge is made of the levels of Sb, other than s levels, it can change that carrier's mass severalfold, and the other values change with the mass.", "Masses are in electron masses, at the polar phonons' energy from each band edge, and α is the Fröhlich coupling. The model leaves out short-range forces, which can trap a carrier whatever its α.", "The remaining notes are on the crystal's structure and ground state.", "r²SCAN puts Cu's and Ag's filled d levels too high, so such a compound's gap is typically 0.6 to 1.1 eV too narrow, and can close."], "caution": "Some of these results are doubtful; see the notes after them.", "values": {"electron_frohlich_coupling": 0.227, "electron_polaron_binding_meV": 5.8, "electron_polaron_mass_m_e": 0.13, "hole_frohlich_coupling": 0.537, "hole_polaron_binding_meV": 14, "hole_polaron_mass_m_e": 0.88, "mean_longitudinal_polar_phonon_meV": 25}, "structure": {"cell": {"a": 5.813, "c": 11.484}, "sites": [["Ag", "2a", 0, 0, 0], ["Ag", "4d", 0, 0.5, 0.25], ["Sb", "2b", 0, 0, 0.5], ["S", "8i", 0.2356, 0.2356, 0.3796]], "relaxed_in": "r²SCAN", "starting_structure": "a calculated one from the Open Quantum Materials Database"}, "ground_state": {"method": "r²SCAN", "program": "dft", "energy_above_hull_meV_per_atom": 14, "magnetic_order": "none"}, "notes_on_the_results": {"notes": ["ε∞ is 8.63 and ε₀ is 11.3, and 1/ε∞ − 1/ε₀, as a mean over directions, is 0.0277. The longitudinal polar modes that screen most lie between 13 and 44 meV. One mean stands for them only roughly.", "Electrons, at Γ: the conductivity mass is 0.12, and α uses ⟨√m⟩² = 0.11. Summed over the polar modes, α is 0.23, and with a mean phonon of 25 meV the length √(ħ/2mω) is 36.1 Å. The polaron is bound by 5.8 meV, and its mass is 0.13.", "Holes, at Γ: the conductivity mass is 0.79, and α uses ⟨√m⟩² = 0.65, over 2 bands. Summed over the polar modes, α is 0.54, and with a mean phonon of 25 meV the length √(ħ/2mω) is 15.2 Å. The polaron is bound by 13.8 meV, and its mass is 0.88. With the band's anisotropy, the coupling adds to the polaron's mass, to first order, as α = 0.63 would in a round band. By direction and band, the masses run from about 0.095 to 4.1 or more, so one mass stands for them only roughly.", "Each band within 0.12 eV of an edge is calculated out to 0.4 Å⁻¹ from it, and interpolated smoothly between the calculated directions. The conductivity mass is from the carriers' mean squared speed in those bands, by Boltzmann's weights. Their kT is set to two fifths of the phonons' energy, so that a parabolic band's current would be carried at that energy.", "For the coupling and the range of masses, a band is taken as a parabola in each direction, which understates α and the polaron's mass where it flattens further out. Where it doesn't reach the phonons' energy, the parabola is fitted where it comes nearest to that, and is rough. In the coupling, a split-off band counts by its Boltzmann factor at 300 K, or is left out if it's over 0.04 eV away and flat in some direction. A polaron's mass is the conductivity mass times the factor that Feynman's whole solution gives for the ellipsoid that best fits its band.", "The lowest vibration at Γ, at 16 cm⁻¹, is too near zero to tell whether the crystal would distort.", "With so narrow a calculated gap, ε∞ and a light band's mass can be far off, and the polarons' values with them."]}, "run_times": {"this_property": ["r²SCAN DFPT Γ-point phonons, permittivity and Born charges with their ground state (8 atoms, 200 k-points, further k-points of its own for the field's response): 49 s on 16 vCPUs (AMD EPYC).", "r²SCAN single point with band energies, 2 runs (8 atoms, 147 k-points): 11 s (bands at 17 k-points) and 16 s (bands at 49 k-points) on 4 vCPUs (AMD EPYC).", "Together these used 15 vCPU-minutes."]}}